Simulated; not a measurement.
{"formula": "Sr2Bi2O5", "space_group": "P2_1/m", "property": "electric field gradients and quadrupole couplings", "method": {"name": "r²SCAN", "program": "dft", "known_error": "In our tests on 74 crystals, 83 quadrupole couplings of various elements lay typically 10% from the measured ones, and within 25% four times in five, though small ones can be far off."}, "notes": ["The gradients are for atoms at rest. Vzz is the tensor's principal value of largest size. A coupling is the size of eQVzz/h, for the isotope's tabulated quadrupole moment Q (Stone, IAEA, INDC(NDS)-0833, 2021, and for Bi arXiv:2503.19488). A site's number counts its element's sites in the structure's order. The gradients are calculated with harder PAW data than usual, which can change the gradients at elements other than Bi by about a tenth.", "Spin–orbit coupling is left out, which can move the gradients at and beside Bi. In our tests it moved some heavy elements' by next to nothing, and Bi's in Bi₂Se₃ by over half."], "values": {"sites": {"Sr1": {"Vzz_1e21_V_per_m2": 8.17, "asymmetry": 0.39, "isotope": "87Sr", "quadrupole_coupling_size_MHz": 60.3, "highest_NQR_line_MHz": 9.92}, "Sr2": {"Vzz_1e21_V_per_m2": 3.08, "asymmetry": 0.41, "isotope": "87Sr", "quadrupole_coupling_size_MHz": 22.7, "highest_NQR_line_MHz": 3.73}, "Bi1": {"Vzz_1e21_V_per_m2": -54.7, "asymmetry": 0.55, "Vzz_axis": "at 51° to its shortest bond (to O)", "isotope": "209Bi", "quadrupole_coupling_size_MHz": 558, "highest_NQR_line_MHz": 90.6}, "Bi2": {"Vzz_1e21_V_per_m2": -55.8, "asymmetry": 0.61, "Vzz_axis": "at 51° to its shortest bond (to O)", "isotope": "209Bi", "quadrupole_coupling_size_MHz": 569, "highest_NQR_line_MHz": 91.9}, "O1": {"Vzz_1e21_V_per_m2": 9.05, "asymmetry": 0.32, "isotope": "17O", "quadrupole_coupling_size_MHz": 5.6, "highest_NQR_line_MHz": 1.65}, "O2": {"Vzz_1e21_V_per_m2": 7.81, "asymmetry": 0.17, "isotope": "17O", "quadrupole_coupling_size_MHz": 4.83, "highest_NQR_line_MHz": 1.44}, "O3": {"Vzz_1e21_V_per_m2": 7.59, "asymmetry": 0.19, "isotope": "17O", "quadrupole_coupling_size_MHz": 4.7, "highest_NQR_line_MHz": 1.4}}}, "structure": {"cell": {"a": 7.433, "b": 6.186, "c": 7.666, "beta": 104.49}, "sites": [["Sr", "2e", 0.1058, 0.25, 0.1495], ["Sr", "2e", 0.1325, 0.25, 0.6579], ["Bi", "2e", 0.617, 0.25, 0.0364], ["Bi", "2e", 0.6333, 0.25, 0.5256], ["O", "2e", 0.5162, 0.25, 0.7518], ["O", "4f", 0.1719, 0.5106, 0.4091], ["O", "4f", 0.1865, 0.5106, 0.9276]], "relaxed_in": "r²SCAN", "starting_structure": "a calculated one from the Materials Project"}, "ground_state": {"method": "r²SCAN", "program": "dft", "energy_above_hull_meV_per_atom": 0, "magnetic_order": "none"}, "notes_on_the_results": {"notes": ["By Löwdin's projections, Bi1's p orbital along the axis of Vzz holds 0.78 electrons, and the two across it 0.58 each on average; Bi2's p orbital along the axis of Vzz holds 0.79 electrons, and the two across it 0.58 each on average. These counts move charge from anions to cations, so they compare only between sites with like neighbours, and to about 0.03 electron. In our tests such counts followed large changes of a gradient, but not always those of about 10%.", "The remaining notes are on the crystal's structure and ground state.", "Without spin–orbit coupling, a wide gap in r²SCAN of an oxide of Bi is typically within about 10% of the measured edge of absorption."]}, "run_times": {"this_property": ["r²SCAN single point with electric field gradients (18 atoms, 120 k-points, 800 eV cutoff): 21 s on 16 vCPUs (AMD EPYC).", "r²SCAN single point (18 atoms, 120 k-points): 10 s on 16 vCPUs (AMD EPYC).", "Together these used 8.3 vCPU-minutes."]}}